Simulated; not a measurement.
{"formula": "KIn(TeO3)2", "space_group": "Pnma", "property": "the gap in a hybrid whose exact exchange follows the crystal's screening at every distance", "method": {"name": "a range-separated dielectric-dependent hybrid, starting from the crystal as relaxed in r²SCAN", "program": "dft", "run_in": "DD-RSH-CAM with spin–orbit coupling", "in_general": "DD-RSH-CAM (Chen et al., 2018, Phys. Rev. Materials 2, 073803) has full exact exchange at short range, and at long range a share 1/ε∞, by r²SCAN. Elements beyond Ni bring spin–orbit coupling, except beside some lanthanides. Zero-point motion is omitted. On 37 semiconductors without O or Cu, at measured cells, its mean error was 0.16 eV, and plain HSE06's 0.22. Many oxides' gaps are 0.5 to 1 eV too wide. The DFT code gives the permittivity, the screening and the levels. Our own scripts fit the range, and find the band edges, taking levels between the k-mesh's points from a like hybrid of shorter range."}, "notes": ["The DFT code calculated the crystal as relaxed in r²SCAN, with no atom moved, and made its orbitals self-consistent in the dielectric-dependent hybrid DD-RSH-CAM. Here its share of exact exchange falls from 100% at short range to 27.7% at long range, and the rest is PBE's. The share is half way down when two electrons are 0.36 Å apart."], "values": {"band_gap_by_DD-RSH-CAM_in_eV": 5.37, "excess_of_the_least_direct_gap_over_the_band_gap_by_DD-RSH-CAM_in_eV": 0, "electronic_permittivity_by_r²SCAN": 3.62, "inverse_range_of_the_screening_in_Å⁻¹": 1.32}, "structure": {"cell": {"a": 13.387, "b": 5.852, "c": 8.313}, "sites": [["K", "4c", 0.129, 0.25, 0.0024], ["In", "4c", 0.4064, 0.25, 0.7891], ["Te", "4c", 0.1978, 0.25, 0.5122], ["Te", "4c", 0.4255, 0.25, 0.2137], ["O", "4c", 0.3363, 0.25, 0.5531], ["O", "4c", 0.4878, 0.25, 0.012], ["O", "8d", 0.0051, 0.5078, 0.8064], ["O", "8d", 0.2023, 0.005, 0.3676]], "relaxed_in": "r²SCAN", "starting_structure": "a measured one from the Crystallography Open Database"}, "notes_on_the_results": {"notes": ["The share at long range is the inverse of the electronic permittivity, which by perturbation theory in r²SCAN is 3.62, the mean of the principal values 3.50, 3.54 and 3.81.", "The inverse range, μ = 1.32 Å⁻¹, is fitted to the screening, as calculated at 1476 wavevectors in the random-phase approximation on r²SCAN's bands.", "Band gap in DD-RSH-CAM, with spin–orbit coupling: 5.37 eV, direct, at Γ. Without the coupling the band gap is 5.38 eV. The change that the coupling makes was found on a coarser k-mesh."]}, "run_times": {"this_calculation": ["r²SCAN DFPT permittivity and Born charges with their ground state (40 atoms, 18 k-points, further k-points of its own for the field's response): 50 s on 16 vCPUs (AMD EPYC).", "RPA@r²SCAN dielectric matrix at one q-point with its ground state (40 atoms, 2 k-points, 2,717 empty bands, 100 eV screening cutoff): 2.0 min on 16 vCPUs (AMD EPYC).", "DD-RSH-CAM single point (40 atoms, 18 k-points): 7.1 min on 32 vCPUs (Intel Xeon).", "DD-RSH-CAM single point (40 atoms, 8 k-points): 4.5 min on 16 vCPUs (Intel Xeon).", "DD-RSH-CAM's screened stand-in single point with band energies (40 atoms, 18 k-points, bands at 6 k-points): 4.1 min on 32 vCPUs (AMD EPYC).", "DD-RSH-CAM's screened stand-in single point with band energies (40 atoms, 8 k-points, bands at 4 k-points): 27 min on 16 vCPUs (Intel Xeon).", "r²SCAN+SOC single point with band energies (40 atoms, 12 k-points, with a search for the band edges over many further k-points): 22 s on 16 vCPUs (AMD EPYC).", "DD-RSH-CAM+SOC single point (40 atoms, 8 k-points): 23 min on 32 vCPUs (AMD EPYC).", "Together these used 28 vCPU-hours."]}}